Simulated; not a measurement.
{"material": "amorphous SiO₂/largely crystalline HfO₂ with an oxide layer of 50% Rb and 50% Ta", "family": "dipole layers between amorphous silica and largely crystalline hafnia", "design": {"dopant": "Rb", "codopant": "Ta", "share": 50}, "added_cations_1e14_per_cm2": {"Rb": 3.63, "Ta": 3.63}, "method": "Learned potentials made this structure. NEP89 quenched the two films, and PET-MAD relaxed them, and then, with every mass set to 25 u, melted the middle of the stack at 5000 K, held it at 3200 K for 4.5 ps, cooled it to 1400 K in 9 ps and then to 100 K, and relaxed it. r²SCAN in our DFT code at 500 eV (PAW, Γ point, dipole correction) then relaxed it for up to 12 steps, towards 0.12 eV/Å. Atoms tagged 0 stayed where the potentials put them, and those tagged 2 moved as one body. The undoped stacks' and crystalline oxides' values were calculated beforehand in our DFT code, with the same PAW files. A threshold shift is the vacuum step of a blank, which is the same stack with a layer of HfO₂, less this stack's.", "check_against_measurements": {"summary": "This method missed its check against measured shifts twice. At first, against the stack with no layer, only three of La, Al, Y, Mg and Sc had the right sign, where four were asked. The blank was brought in after that, and Ti, Ta, Sr and three lanthanides were tried, the last with Y standing in for them in the melt. Differences between layers were then 0.32 V off (root mean square), where 0.25 was allowed and predicting no change gives 0.44. Against the blank, ten of the 11 shifts were too negative, and two of the three measured as positive weren't reproduced. The most negative shift was about twice the largest reported for it, and for the four new elements with negative measured shifts, differences were no better than predicting none. So the check supports a large change's direction, and not its size. Most measured doses are unknown, and two values are inferred from abstracts. The other elements, and the gap, thickness and energy, are unchecked.", "properties": {"threshold shift": {"bar": "missed, with differences between layers 0.32 V off, where 0.25 was allowed and predicting no change gives 0.44, and two of three measured positive shifts not reproduced", "least_change_taken_as_resolved": "0.75 V"}}}, "limits": "There is no silicon channel, gate metal or fixed charge, and the layer was put at the interface by hand. The potentials have no explicit long-range electrostatics. PET-MAD's energies favour large dipoles more than r²SCAN's do, so it probably exaggerates differences between layers. The slab's free faces can set its gap. The melt's height is fixed by an assumed volume for each oxide, which the added thickness mostly repeats.", "zero_of_the_shifts": "The blank only adds HfO₂ to HfO₂, which should shift nothing, yet its vacuum step lies 0.26 ± 0.05 V from that of the stack with no layer, for an unknown cause. So the zero of these shifts is unsure by about that much, and those from the blank were mostly more negative than the measured ones.", "cells": 128, "threshold_shift_V": {"mean": -1.18, "standard_error": 0.084}, "added_thickness_angstrom": {"mean": 3.109, "standard_error": 0.028}, "slab_gap_r2SCAN_plus_HSE06_opening_eV": {"mean": 4.634, "standard_error": 0.058}, "energy_per_cation_from_crystalline_oxide_eV": {"mean": -1.193, "standard_error": 0.034}, "single_cells_shifts_V": [-1.05, -0.47, -0.79, -1.42, -2.1, -1.91, -1.72, -2.74, 0.65, -1.7, -1.5, -0.92, -1.94, -0.41, -0.95, -0.93, -2.43, -2.24, -0.08, -1.99, -0.64, -1.96, -1.36, -2.0, 0.04, 0.34, -1.62, -1.92, 0.69, -0.31, -1.38, -2.78, -0.13, -1.5, -0.96, -1.93, -1.95, -0.49, -1.16, -2.07, -0.65, -0.03, -0.89, -0.49, -2.13, 0.37, -0.33, -0.24, -2.82, -1.06, -1.43, -2.02, -1.38, -1.57, 0.72, -0.88, -0.94, -1.09, -3.44, -2.13, 0.41, -2.86, -1.57, 0.15, -1.0, -0.45, 0.07, -1.57, -0.8, -2.01, 0.25, -1.94, -0.34, 0.33, -1.38, -1.11, -1.5, -2.23, -1.06, -0.47, -2.23, -2.44, -2.06, -3.49, -0.79, -3.25, -0.16, -0.92, -2.06, -1.87, -1.44, -1.1, -0.39, -0.98, -1.88, -0.45, -0.32, -0.21, -1.85, -0.05, -2.24, -1.65, -2.26, -0.14, -0.07, -2.68, -3.24, -1.48, -1.55, -1.46, -0.55, 0.3, -1.08, -1.78, 0.62, -1.22, -0.84, -0.3, -1.73, -1.59, -1.67, 0.51, 0.11, -0.45, -1.46, -2.03, -0.82, -1.14], "report": "Means over 128 cells, each ± its standard error. Of its oxygens, 50% also bind Si and 42% Hf. Its depths have a standard deviation of 1.8 Å.\nTa: effective coordination number 4.8, with Ta–O bonds of 1.93 Å. Of its oxygens, 19% also bind Si and 65% Hf. Its depths have a standard deviation of 1.5 Å.\nAgainst the stack with no layer, Si–O–Si bridges change by +1.6 ± 0.2 a cell, and oxygens on just one Si by −2.8 ± 0.3. Against the blank, whose HfO₂ itself opens about two bridges, they change by +3.6 ± 0.2 and −6.9 ± 0.3.\nThickness added to the stack with no layer: +3.11 ± 0.03 Å. The melt was held 3.02 Å taller, by an assumed 41.6 Å³ for each added cation with its oxygen, so this thickness mostly repeats an input.\nGap of the whole slab: 4.63 ± 0.06 eV, against 5.09 in the blank. It is r²SCAN's mean of 3.57 eV, plus the 1.06 eV that HSE06 adds in 4 of the cells.\nIn r²SCAN the highest filled state lies 94% on O, with 33% in the two unmelted outer layers. In r²SCAN the lowest empty state lies 47% on O, 30% on Ta, 10% on Hf, 10% on Si, with 28% in the two unmelted outer layers. A state's shares are as our DFT code divides it among the atoms, and another division would give other shares.\nEnergy to take in a cation from Rb₂O (space group 225, relaxed in r²SCAN in VASP) and Ta₂O₅ (space group 15, relaxed in r²SCAN in VASP): −1.19 ± 0.03 eV. It includes what the fast quench leaves in the glass.\nr²SCAN's root mean square force on the melted atoms was 0.31 eV/Å before it relaxed them. The largest force left in a cell has a median of 0.10 eV/Å, and is at most 2.48.", "run_times": ["melt and quench of 2 cells with the learned potential PET-MAD, 64 runs (164 atoms): 2,657 to 6,683 s each on 4 vCPUs (AMD EPYC, Intel Xeon).", "r²SCAN relaxation in our DFT code, 128 runs (164 atoms): 102 to 1,099 s each on 16 vCPUs (AMD EPYC, Intel Xeon).", "HSE06 single point in our DFT code, 4 runs (164 atoms): 450 to 1,037 s each on 16 vCPUs (AMD EPYC, Intel Xeon)."]}